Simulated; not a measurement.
{"formula": "Bi12NiO20", "space_group": "C2", "property": "phonon spectrum", "method": {"name": "harmonic phonons by finite displacements in r²SCAN+U", "program": "The DFT code for the forces and phonopy 4.13 for the interpolation, with our own scripts for the force constants and sums", "known_error": "In our tests on crystals that r²SCAN makes magnetic metals, the highest optical frequency at Γ, without any longitudinal shift, was typically 4% from the measured one and at worst 19% (12 crystals), but it gave a stable ferromagnet (hcp Co) a large imaginary mode in two programs."}, "notes": ["The force constants are from frozen waves at 6 distinct wavevectors, on a superlattice that is at least 17 Å across. The softest waves were calculated again with more k-points.", "The electrons are smeared by 0.15 eV, which weakens any anomaly that comes from the Fermi surface.", "The sums over the modes are given whether or not the crystal survives to each temperature, and leave out anharmonicity, thermal expansion, the electrons' part and the spins' part.", "The k-points can move a metal's low modes far: in our tests a denser mesh raised one by half in one metal, and made a large imaginary one real in another.", "An instability that the Fermi surface causes between the calculated wavevectors could be missed, as could a weak one to a uniform strain.", "The Debye temperature is that of a Debye spectrum with the same mean frequency, and can lie far from the usual one, which rests on the sound waves.", "The dispersion's lines are in the reciprocal axes of the conventional cell, and run from Γ up to the wave that doubles the primitive cell. A point with * is interpolated, which is least sure for the lowest branches, and can make a real mode imaginary. Only the lowest and the highest modes are listed, and … stands for the rest.", "Wavevectors q are in the reciprocal axes of the conventional cell.", "The vibrations are calculated without spin–orbit coupling, which can shift them with such heavy atoms.", "The remaining notes are on the crystal's structure and ground state.", "The ground state's band edges weren't searched for again with spin–orbit coupling, so its gap with that may be too wide. The ground state's two gaps alone don't show whether spin–orbit coupling has inverted the bands.", "In our tests on oxides, the gap in r²SCAN with a U missed measured ones by 0.5 eV on average, and was about as often too wide as too narrow.", "r²SCAN+U can choose the wrong magnetic order, or give one to a crystal that really has none."], "caution": "Some of these results are doubtful; see the notes after them.", "values": {"has_imaginary_modes": false, "highest_frequency_cm-1": 633, "optical_frequencies_at_gamma_cm-1": [36, 39, 40, 47, 49, 49, 54, 54, 59, 62, 63, 65, 78, 80, 82, 84, 84, 88, 91, 95, 98, 102, 102, 104, 108, 110, 112, 114, 118, 123, 124, 127, 128, 128, 128, 143, 149, 158, 167, 170, 183, 186, 188, 196, 201, 205, 209, 212, 221, 222, 229, 249, 251, 257, 266, 271, 277, 281, 281, 288, 293, 298, 304, 318, 343, 348, 349, 358, 360, 364, 366, 380, 441, 445, 451, 457, 466, 467, 477, 490, 498, 506, 508, 523, 529, 529, 551, 557, 564, 566, 569, 592, 600, 614, 614, 627], "frequencies_at_zone_boundary_cm-1": {"q = (1, 0, 0)": [22, 25, 29, 39, 40, 43, 46, 49, 50, 52, 54, 61, 62, 62, 75, 78, 81, 82, 86, 88, 93, 95, 99, 100, 100, 103, 106, 109, 111, 112, 115, 116, 116, 120, 122, 123, 125, 127, 132, 138, 140, 141, 176, 184, 188, 188, 196, 200, 208, 213, 219, 222, 229, 239, 245, 246, 266, 271, 274, 275, 282, 282, 304, 308, 316, 324, 330, 335, 340, 346, 347, 364, 365, 369, 381, 431, 440, 450, 461, 462, 472, 478, 483, 492, 495, 497, 528, 541, 546, 547, 557, 560, 568, 594, 598, 599, 603, 614, 633], "q = (1, 0, 1/2)": [23, 31, 33, 37, 38, 43, 46, 50, 53, 54, 58, 60, 63, 67, 72, 74, 75, 78, 78, 80, 90, 96, 100, 101, 102, 105, 106, 107, 110, 110, 117, 118, 121, 124, 126, 127, 129, 132, 137, 147, 148, 164, 171, 175, 179, 182, 194, 203, 215, 220, 221, 229, 233, 238, 242, 244, 248, 256, 256, 270, 274, 293, 297, 308, 314, 320, 322, 336, 345, 349, 353, 355, 362, 369, 381, 436, 448, 453, 457, 463, 472, 475, 482, 483, 500, 501, 532, 541, 549, 556, 562, 570, 576, 586, 590, 596, 601, 621, 622], "q = (1/2, 1/2, 0)": [26, 31, 32, 34, 38, 43, 46, 48, 51, 54, 56, 61, 62, 64, 71, 72, 76, 77, 80, 84, 93, 95, 97, 100, 104, 106, 106, 108, 110, 113, 117, 119, 121, 121, 125, 127, 129, 132, 135, 140, 152, 160, 167, 177, 179, 184, 196, 200, 209, 221, 223, 230, 234, 236, 240, 247, 251, 256, 260, 272, 288, 294, 300, 304, 312, 318, 319, 329, 336, 346, 358, 360, 366, 375, 377, 440, 446, 450, 460, 462, 470, 474, 478, 490, 502, 507, 534, 538, 551, 555, 557, 564, 576, 583, 593, 601, 603, 612, 628], "q = (1/2, 1/2, 1/2)": [26, 32, 33, 35, 38, 42, 46, 50, 51, 54, 57, 59, 63, 65, 71, 73, 76, 78, 79, 82, 90, 94, 100, 101, 104, 104, 107, 109, 110, 114, 116, 119, 120, 124, 125, 127, 128, 132, 134, 138, 151, 165, 166, 173, 181, 187, 193, 204, 213, 220, 227, 229, 233, 236, 239, 242, 252, 255, 262, 276, 282, 293, 302, 304, 314, 315, 326, 328, 337, 339, 354, 364, 369, 373, 379, 442, 446, 448, 455, 467, 468, 476, 480, 496, 505, 511, 533, 538, 541, 553, 563, 567, 575, 579, 592, 597, 601, 617, 628], "q = (0, 0, 1/2)": [28, 31, 31, 37, 38, 42, 47, 48, 49, 56, 56, 60, 63, 66, 68, 69, 75, 78, 82, 83, 91, 94, 98, 99, 103, 106, 108, 109, 113, 114, 116, 118, 120, 121, 123, 127, 130, 131, 136, 147, 152, 154, 167, 168, 185, 187, 192, 202, 208, 220, 226, 232, 233, 243, 244, 249, 250, 255, 259, 276, 282, 293, 299, 307, 315, 319, 320, 327, 338, 346, 354, 359, 360, 373, 383, 438, 447, 452, 461, 464, 468, 473, 473, 489, 512, 515, 532, 534, 549, 553, 561, 563, 580, 581, 589, 600, 609, 615, 617]}, "dispersion_cm-1": {"(ζ, 0, 0)": {"ζ = 0": [0, 0, 0, 36, 39, 40, 47, 49, 49, 54, 54, 59, 61, 63, 65, 78, 80, "…", 592, 600, 614, 615, 627], "ζ = 1/2*": [21, 23, 31, 33, 38, 43, 46, 48, 49, 51, 56, 59, 61, 63, 69, "…", 594, 599, 603, 614, 627], "ζ = 1": [22, 25, 29, 39, 40, 43, 46, 49, 50, 52, 54, 61, 62, 62, 75, "…", 598, 599, 603, 614, 633]}, "(0, ζ, 0)": {"ζ = 0": [0, 0, 0, 36, 39, 40, 47, 49, 49, 54, 54, 59, 61, 63, 65, 78, 80, "…", 592, 600, 614, 615, 627], "ζ = 1/2*": [19, 26, 32, 32, 37, 41, 46, 49, 51, 51, 57, 59, 62, 63, 69, 75, "…", 590, 600, 607, 614, 633], "ζ = 1": [22, 25, 29, 39, 40, 43, 46, 49, 50, 52, 54, 61, 62, 62, 75, "…", 598, 599, 603, 614, 633]}, "(0, 0, ζ)": {"ζ = 0": [0, 0, 0, 36, 39, 40, 47, 49, 49, 54, 54, 59, 61, 63, 65, 78, 80, "…", 592, 600, 614, 615, 627], "ζ = 1/4*": [18, 22, 27, 34, 39, 44, 47, 48, 50, 53, 55, 57, 58, 63, 65, "…", 593, 596, 612, 613, 625], "ζ = 1/2": [28, 31, 31, 37, 38, 42, 47, 48, 49, 56, 56, 60, 63, 66, 68, "…", 589, 600, 609, 615, 617]}}, "density_of_states": {"bin_width_cm-1": 40, "percent_of_modes": [5, 13, 15, 9, 5, 7, 6, 6, 6, 4, 1, 7, 4, 5, 5, 3]}, "mean_frequency_cm-1": 256, "mean_frequency_by_element_cm-1": {"Bi": 100, "Ni": 246, "O": 350}, "debye_temperature_of_the_mean_frequency_K": 491, "widest_gap_cm-1": 47, "branch_groups": [{"branches": 75, "range_cm-1": [0, 383], "kinetic_energy_percent": {"O": 50, "Bi": 47}}, {"branches": 24, "range_cm-1": [430, 633], "kinetic_energy_percent": {"O": 95}}], "zero_point_energy_meV_per_atom": 47.6, "vibrational_free_energy_meV_per_atom": {"50 K": 47, "100 K": 43, "200 K": 25, "298 K": -1, "600 K": -121, "1000 K": -337}, "vibrational_entropy_J_per_K_mol_atoms": {"50 K": 4.6, "100 K": 11.1, "200 K": 21.7, "298 K": 29.6, "600 K": 45.5, "1000 K": 57.9}, "isochoric_heat_capacity_J_per_K_mol_atoms": {"50 K": 6.8, "100 K": 12.2, "200 K": 18.3, "298 K": 21.2, "600 K": 23.8, "1000 K": 24.5}, "isochoric_specific_heat_at_298_K_J_per_g_K": 0.242, "mean_on_site_force_constant_N_per_m": {"Bi": 206, "Ni": 303, "O": 139}}, "structure": {"cell": {"a": 14.282, "b": 10.22, "c": 10.158, "beta": 134.62}, "sites": [["Bi", "4c", 0.0104, 0, 0.8365], ["Bi", "4c", 0.0189, 0.3633, 0.1971], ["Bi", "4c", 0.1706, 0.6741, 0.4876], ["Bi", "4c", 0.1824, 0.0138, 0.6674], ["Bi", "4c", 0.1819, 0.7061, 0.865], ["Bi", "4c", 0.1832, 0.368, 0.6988], ["Ni", "2a", 0, 0.6914, 0], ["O", "4c", 0.0114, 0.4369, 0.6442], ["O", "4c", 0.0141, 0.9421, 0.3821], ["O", "4c", 0.0966, 0.7984, 0.208], ["O", "4c", 0.1148, 0.5979, 0.0163], ["O", "4c", 0.1274, 0.1827, 0.8802], ["O", "4c", 0.1387, 0.2063, 0.3913], ["O", "4c", 0.1944, 0.8885, 0.9982], ["O", "4c", 0.1949, 0.4978, 0.3896], ["O", "4c", 0.2494, 0.3245, 0.2374], ["O", "4c", 0.2486, 0.5584, 0.7356]], "relaxed_in": "r²SCAN+U (U = 2.4 eV on Ni)", "starting_structure": "a calculated one from the Alexandria database"}, "ground_state": {"method": "r²SCAN+U", "program": "dft", "energy_above_hull_meV_per_atom": 45, "magnetic_order": "ferromagnetic"}, "notes_on_the_results": {"notes": ["The zone's boundary is listed only where a wave doubles the cell. The softest mode there has 94% of its kinetic energy on Bi. Bi moves furthest.", "It's calculated as a metal, without LO–TO splitting, so if the real crystal has a gap, the top of each band of modes may be too low.", "The forces are those of its calculated ferromagnetic order at 0 K.", "The remaining notes are on the crystal's structure and ground state.", "The crystal's relaxation began in space group I23 with 33 atoms in the primitive cell, and didn't keep that symmetry."]}, "run_times": {"this_property": ["r²SCAN+U single point, 152 runs (66 atoms, spin-polarised): from 6.4 min to 20 min (both of those: 64 k-points) on 16 vCPUs, summing to 26 h.", "r²SCAN+U single point, 304 runs (132 atoms, spin-polarised): from 9.6 min (32 k-points) to 32 min (54 k-points) on 32 vCPUs, summing to 68 h.", "r²SCAN+U single point, 44 runs (132 atoms, 54 k-points, spin-polarised): 14 to 24 min each on 32 vCPUs (AMD EPYC), summing to 14 h.", "phonopy, phonon spectrum and thermal properties from given force constants (33 atoms): 4 s on 4 vCPUs (AMD EPYC).", "phonopy, phonon density of states from given force constants (33 atoms): 2 s on 4 vCPUs (AMD EPYC).", "phonopy, phonon dispersion from given force constants (33 atoms): 2 s on 4 vCPUs (AMD EPYC).", "Together these used 3049 vCPU-hours."]}}